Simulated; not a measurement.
{"formula": "Tl2CdF8", "space_group": "C2/m", "property": "relaxed structure and formation energy", "method": {"name": "r²SCAN", "program": "our DFT code", "known_error": "On oxides and halides in our tests, it missed measured formation enthalpies by 0.07 eV per atom and volumes by 1% on average. Its competing phases and elements may have used any of our builds. Put on one zero, their energies agreed within 0.13 meV per atom in nine of ten, but about one magnetic run in fifty ended in another state."}, "notes": ["A learned potential took the relaxation's first steps, and DFT finished it. No distortion of lower symmetry was looked for, except any that an order of spins or orbitals brings, so the crystal may be unstable against one.", "The values with spin–orbit coupling rest on a further run, with no atom moved. All the others leave it out. In our tests on six compounds, our DFT code and VASP differed by 0.01 eV per atom on average in the coupling's effect on the formation energy.", "The hull is built from a list of measured and predicted phases of these elements, in the same method. Most of those were relaxed by a learned potential and then loosely by DFT, which in a few left the potential's cell as it was.", "Without spin–orbit coupling, which lowers free atoms of Tl, Pb, Bi and Po, the cohesive energy is too high.", "A label such as F1 counts that element's sites, in the structure's order.", "The formation energy is relative to hcp Tl, hcp Cd and F₂ molecules.", "Our list of phases has no other structure of this formula, so none was compared.", "The gap of a halide in r²SCAN is typically 25 to 35% too narrow, by our tests."], "values": {"formation_energy_eV_per_atom": -2.106, "energy_above_hull_meV_per_atom": 33, "cohesive_energy_eV_per_atom": 3.22, "band_gap_eV": 2.36, "gap_is_direct": true, "least_direct_gap_eV": 2.36, "density_g_per_cm3": 6.71, "volume_Å3_per_atom": 15.15, "magnetic_order": "none", "formation_energy_with_spin_orbit_eV_per_atom": -2.08, "band_gap_with_spin_orbit_eV": 2.35, "least_direct_gap_with_spin_orbit_eV": 2.35, "dimensions_of_bonding": 3, "is_polar": false, "nearest_neighbours_Å": {"Tl–F": 2.09, "Cd–F": 2.14}, "neighbours": {"Tl": "7 F at 2.09 to 2.32 Å", "Cd": "6 F (2 at 2.14 and 4 at 2.25 Å) [CdF₆ octahedron, angles 74 to 106°]", "F1": "1 Tl at 2.09 Å and 1 Cd at 2.14 Å (Tl–F–Cd 180°)", "F2": "2 Tl at 2.18 and 2.23 Å (107° apart)", "F3": "2 Tl at 2.25 and 2.32 Å and 1 Cd at 2.25 Å"}, "shortest_distances_of_other_pairs_Å": {"Tl–Tl": 3.54, "Tl–Cd": 3.67}, "lowest_mixture_of_other_formulas": [{"formula": "TlF3", "space_group": "Pnma", "share_of_atoms": 0.727, "formation_energy_eV_per_atom": -2.006, "structure_is_from": "the Materials Project"}, {"formula": "CdF2", "space_group": "Fm-3m", "share_of_atoms": 0.273, "formation_energy_eV_per_atom": -2.495, "structure_is_from": "the Materials Project"}], "energy_above_that_mixture_meV_per_atom": 33}, "structure": {"cell": {"a": 9.32, "b": 6.939, "c": 5.32, "beta": 104.42}, "sites": [["Tl", "4i", 0.3221, 0, 0.5624], ["Cd", "2a", 0, 0, 0], ["F", "4i", 0.1634, 0, 0.7794], ["F", "4i", 0.4353, 0, 0.2505], ["F", "8j", 0.1478, 0.195, 0.2923]], "relaxed_in": "r²SCAN", "before_relaxation": {"source": "a calculated one from the Alexandria database", "space_group": "C2/m", "cell": {"a": 9.551, "b": 7.075, "c": 5.253, "beta": 103.2}, "sites": [["Tl", "4i", 0.3219, 0, 0.5595], ["Cd", "2a", 0, 0, 0], ["F", "4i", 0.1828, 0, 0.8199], ["F", "4i", 0.4377, 0, 0.2462], ["F", "8j", 0.1411, 0.1922, 0.307]]}}, "notes_on_the_results": {"notes": ["Through its 7 F, Tl shares edges with 3 Tl and 1 Cd, and corners with 3 Cd. Through its 6 F, Cd shares edges with 2 Tl, and corners with 6 Tl.", "No moments survive from a start with parallel spins.", "The band gap is direct, at Γ."]}, "run_times": {"relaxation_and_ground_state": ["The learned potential PET-MAD, first guess at the structure, which DFT may not use (11 atoms): 11 s on 4 vCPUs (AMD EPYC).", "Our DFT code, r²SCAN single point, 3 runs (11 atoms): from 8 s (45 k-points) to 16 s (245 k-points) on 4 vCPUs (Intel Xeon), summing to 35 s.", "Our DFT code, r²SCAN relaxation (11 atoms, 60 k-points, 8 steps): 17 s on 4 vCPUs (Intel Xeon).", "Our DFT code, r²SCAN single point with band energies (11 atoms, 60 k-points, bands at 117 k-points): 17 s on 16 vCPUs (Intel Xeon).", "Our DFT code, r²SCAN single point with band energies (11 atoms, 60 k-points, bands at 21 k-points): 8 s on 4 vCPUs (Intel Xeon).", "Our DFT code, r²SCAN+SOC single point with band energies (11 atoms, 45 k-points, bands at 12 k-points): 10 s on 16 vCPUs (Intel Xeon).", "Together these used 12 vCPU-minutes."]}}